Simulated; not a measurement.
{"formula": "CrP2O7", "space_group": "C2", "property": "magnetocrystalline anisotropy and orbital moments", "method": {"name": "r²SCAN with spin–orbit coupling, by second variation with a local stand-in for r²SCAN's exchange–correlation kernel in the spins' response", "program": "dft", "known_error": "On 20 ferromagnetic metals in our tests, given their measured structures and orders, it had the measured easy direction for 15 and the anisotropy constant within a factor of two for 10, but another order can reverse its sign."}, "notes": ["These values belong to the calculated collinear order, which may well not be the real one, and another order would have others.", "The finest k-mesh has 3,456 points, with 70 empty bands and a smearing of 0.1 eV.", "An element's sites are numbered as they come in the structure.", "The remaining notes are on the crystal's structure and ground state.", "r²SCAN+U can choose the wrong magnetic order, or give one to a crystal that really has none."], "caution": "The crystal's structure or ground state is in some doubt; see the notes after the results.", "structure": {"cell": {"a": 6.456, "b": 7.736, "c": 4.452, "beta": 102.37}, "sites": [["Cr", "2a", 0, 0, 0], ["P", "4c", 0.2031, 0.349, 0.413], ["O", "2b", 0, 0.4364, 0.5], ["O", "4c", 0.1326, 0.8274, 0.2895], ["O", "4c", 0.1394, 0.1743, 0.2707], ["O", "4c", 0.2363, 0.9752, 0.8182]], "relaxed_in": "r²SCAN+U (U = 1 eV on Cr)", "starting_structure": "a calculated one from the Alexandria database"}, "values": {"anisotropy_constant_MJ_per_m3": null}, "ground_state": {"method": "r²SCAN+U", "program": "dft", "energy_above_hull_meV_per_atom": 49, "magnetic_order": "ferromagnetic", "kind_of_order_is_decided_in_this_method": false}, "notes_on_the_results": {"notes": ["None of the figures below is given as a value, since it is an oxide or a halide that comes out as a metal, which is often false and then spoils the anisotropy.", "Spin–orbit coupling is added to the collinear state by second variation. In r²SCAN the spin moments within atomic spheres are Cr 1.76, O4 −0.04 μB. This calculation leaves out the U, so its moments and gap differ from the ground state's. The net spin moment gives μ₀M = 0.21 T.", "The easiest direction comes out as [1 0 0.16]. Spins along [0.07 0 1] cost 0.050 meV per magnetic atom more, and along b, the hardest, 0.299. The barrier between the first two is K = 0.074 MJ/m³, to within about 0.006 from the k-points and their smearing.", "Orbital moments within atomic spheres, in second variation, with the spins along [1 0 0.16] and then along [0.07 0 1], and positive where parallel to the atom's spin: Cr −0.049 and −0.045 μB.", "The remaining notes are on the crystal's structure and ground state.", "Another structure of this formula, one from the Materials Project in space group P2_1, lies 25 meV per atom below the crystal.", "The magnetic order is undecided, since the lowest states are too close to rank with confidence.", "The gap depends on the order: in r²SCAN+U and on the same k-points, another state, with opposed spins and no net moment, has a gap of 0.56 eV.", "The crystal comes out as a metal with its U, which suits insulators: a U favours moments, and an order of charges or orbitals that would open a gap can be missed."]}, "run_times": {"this_property": ["r²SCAN single point with force-theorem magnetic anisotropy, 2 runs (10 atoms, 432 k-points, spin-polarised): 70 s and 4.5 min (3,456-point k-mesh for the non-self-consistent bands) on 16 vCPUs (Intel Xeon).", "pymatgen, Ewald sums of magnetic dipoles: 1 s on 4 vCPUs (AMD EPYC).", "Together these used 90 vCPU-minutes."]}}